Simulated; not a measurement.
{"formula": "Sc4Ru2RhGa", "space_group": "R-3m", "property": "optical response and colour of a metal", "method": {"name": "r²SCAN", "program": "dft", "known_error": "In our tests on 21 metals, its reflectance near 633 nm missed the measured one by 4 percentage points in the median, but by 19 to 28 in copper, TiN and AuAl₂, and in an earlier test by 38 in VN."}, "notes": ["The spectrum is that of independent particles, without local fields or spin–orbit coupling. The free electrons' damping isn't calculated, but taken as 0.1 eV. The transitions between bands are smeared by 0.1 eV, and their lifetimes, which would smooth peaks and dips, are left out.", "A reflectance is a flat surface's at normal incidence, and the colour is that of its mirror reflection in daylight. They and ε are means over polarisations. The film is free-standing and has that mean ε, and the sunlight is AM1.5G. The sphere is far smaller than the wavelength, and a value for a range is a mean over photon energy. The dip is the lowest clear local minimum from 390 to 750 nm, and its place is only rough.", "The lowest plasmon is taken as the first energy at which ε₁ rises through zero with an ε₂ under 2, or under 5 if that zero is sharp. The strongest peak of energy loss can lie far higher. Over 8 eV ε₁ often grazes zero, so the plasmon can be many eV wide, and another zero could have counted. Its energy hasn't been tested against measurement."], "structure": {"cell": {"a": 4.555, "c": 22.509}, "sites": [["Sc", "6c", 0, 0, 0.1216], ["Sc", "6c", 0, 0, 0.3729], ["Ru", "6c", 0, 0, 0.2486], ["Rh", "3a", 0, 0, 0], ["Ga", "3b", 0, 0, 0.5]], "relaxed_in": "r²SCAN", "starting_structure": "a calculated one from the Alexandria database"}, "values": {"unscreened_plasma_energy_of_free_electrons_eV": 4.16, "polarisation_of_plasmon_and_onset": "none, as they are those of the mean ε", "lowest_plasmon_eV": 13.3, "interband_onset_eV": null, "reflectance_percent": {"450 nm": 38, "550 nm": 43, "633 nm": 50, "650 nm": 52}, "permittivity_at_633_nm": {"ε1": -2.3, "ε2": 13}, "dip_in_reflectance": {"wavelength_nm": 460, "reflectance_percent": 38}, "interband_ε2": {"0.5 eV": 58, "0.75 eV": 64, "1 eV": 58, "1.25 eV": 28, "1.5 eV": 18, "2 eV": 12, "3 eV": 12, "5 eV": 11}, "plasmonic_quality_−ε1/ε2_at_633_nm": 0.18, "colour_CIELAB": {"L*": 72, "a*": 4, "b*": 6, "C*": 8}, "sunlight_absorbed_by_an_opaque_piece_percent": 42, "daylight_through_a_10_nm_film_percent": 36, "width_of_hyperbolic_range_eV": 0.0, "absorption_of_a_small_sphere_in_water_um2_per_um3": {"400 to 700 nm": 17, "700 to 1350 nm": 5.4}, "mean_interband_ε2_from_800_to_2500_nm": 46}, "ground_state": {"method": "r²SCAN", "program": "dft", "energy_above_hull_meV_per_atom": 27, "magnetic_order": "none"}, "notes_on_the_results": {"notes": ["The free electrons' plasma energy is 4.16 eV (4.2 across c and 4.1 along c). The mean ε₁ first rises through zero at 0.67 eV, but with an ε₂ of 64 that is too damped to count as a plasmon. The lowest zero that is sharp, or has little loss, is the plasmon at 13.30 eV.", "Up to 8 eV, the mean ε₂ of the transitions between bands has local peaks of 72 at 0.8 eV and 18 at 3.8 eV. It is already over 1 at 0.3 eV, the lowest energy that is looked at, so no onset is given. A clear window, in which it stays under 1 just above the plasmon, is looked for only where the plasmon lies under 5 eV.", "Between 0.5 and 5 eV, a small sphere of it in water absorbs with its most prominent peak at 2.62 eV, where its cross-section for each volume is 19 μm² per μm³ and ε is 2.7 + 11i for the polarisation that absorbs most. By 5 eV that cross-section has risen further, to 47. The sphere's plasmon needs ε₁ near −3.5 and a small ε₂.", "From 4.03 eV to 4.25 eV, ε₁ is negative for one polarisation and positive for another, and that is the widest of several such stretches. But to count as hyperbolic it has to be larger in size than ε₂ in both, and no such range is 0.05 eV wide. Within that stretch it comes nearest at 4.16 eV, where ε is −1.0 + 17i across c and 1.1 + 17i along c."]}, "run_times": {"this_property": ["r²SCAN single point with independent-particle optics (8 atoms, 500 k-points, 130 bands, k·p interpolation between the k-points): 76 s on 4 vCPUs (AMD EPYC)."]}}